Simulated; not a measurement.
{"material": "amorphous Ge₃₆Sb₃₀Te₃₄", "family": "infrared chalcogenide glasses", "design": {"base": "Te", "second": "Ge", "second_percent": 36, "third": "Sb", "third_percent": 30, "fourth": null, "fourth_percent": 0}, "nominal_atomic_percent": {"Ge": 36.0, "Sb": 30.0, "Te": 34.0}, "method": "One cell of this glass, which learned potentials quenched from the melt and DFT then relaxed. One cell's values scatter about the glass's. The melts were cooled under a load, which was chosen to bring six trial glasses near their measured densities. So fast a quench leaves more disorder than a real glass has, and the composition may really crystallise or unmix. VASP then calculated the cells in r²SCAN+rVV10 at one k-point, without spin. A cell counts as relaxed if no force is over 0.15 eV/Å. A learned potential proposes how the ions follow a strain or a field, and directions in which it slides are pinned. That can leave one cell's modulus a fifth too high. The moduli are Voigt's averages, an upper bound. Neighbours are counted within 0.4 Å of the sum of their covalent radii but not across four-membered rings, and their means are over the atoms. The mean bond length averages each kind of bond's median. The formation energy is from the elements' crystals and molecules, whose runs had their own cutoff and k-meshes, with no correction. The electrons' responses are plain r²SCAN's. The spectrum is of independent electrons on a finer mesh, with the empty bands raised by HSE06's shift. Tauc's line is fitted where α is 100,000 to 400,000 per cm. The index is at 1550 nm, from that spectrum alone. The index leaves out the defects' absorption, below the Tauc gap or under 0.25 eV in r²SCAN. A nearly gapless cell's index can be a fifth from the others'.", "check_against_measurements": {"summary": "Against measurements on chalcogenide films and glasses, this method's mean error, and its root-mean-square error in a change, were: density 3% low and 4% (32 cases, and 1 with no value); Young's modulus 14% low and 20% (32 cases); index 7% high and 11% (18 cases); dielectric constant κ 4% high and 24% (8 cases, and 2 with no value); Tauc gap 22% low and 29% (27 cases). Over amorphous materials of all sorts, they were 1% high and 2% for 50 bond lengths, and 1% high and 13% for 53 coordination numbers. Between like materials the Tauc gap did no better than predicting no change. There were too few cases to judge dielectric constant κ. No formation energy or thermal conductivity was compared.", "properties": {"density": {"bar": "met", "least_change_taken_as_resolved": "10%"}, "Young's modulus": {"bar": "missed, with an error in a change of 20%, against a bar of 13% and 44% for predicting no change", "least_change_taken_as_resolved": "22%"}, "refractive index": {"bar": "missed, with an error in a change of 11%, against a bar of 3.5% and 22% for predicting no change", "least_change_taken_as_resolved": "13%"}, "mean bond length": {"bar": "missed, with an error in a change of 2.7% among films, against a bar of 2% and 22% for predicting no change", "least_change_taken_as_resolved": "4%"}, "mean coordination number": {"bar": "missed, with an error in a change of 13% (15% among films), against a bar of 10% and 69% for predicting no change", "least_change_taken_as_resolved": "17%"}}, "failed": {"Tauc gap, between like materials": "an error in a change of 29%, against a bar of 9% and 24% for predicting no change"}}, "atoms_in_the_cell": {"Ge": 36, "Sb": 30, "Te": 34}, "density_g_per_cm3": 5.701, "youngs_modulus_gpa": 31.852, "mean_coordination": 3.1, "mean_bond_length_angstrom": 2.727, "formation_energy_ev_per_atom": 0.088, "bulk_modulus_gpa": 22.671, "shear_modulus_gpa": 12.581, "failures": [], "structure_from_the_learned_potential": {"cubic_cell_side_angstrom": 14.419, "positions_angstrom": {"Ge": [[14.178, 14.202, 13.803], [9.604, 5.227, 1.943], [6.091, 8.113, 13.968], [5.351, 8.958, 2.997], [13.119, 11.675, 9.007], [1.2, 13.191, 1.101], [8.316, 10.802, 4.828], [8.455, 5.961, 6.882], [12.243, 13.209, 2.87], [8.16, 4.636, 14.349], [10.085, 1.599, 13.525], [13.836, 6.664, 7.527], [0.642, 13.216, 9.29], [3.391, 2.858, 9.185], [13.712, 9.68, 10.334], [3.702, 10.381, 9.235], [11.843, 12.633, 10.848], [12.095, 5.132, 8.541], [11.381, 8.874, 5.746], [13.326, 12.223, 12.756], [11.798, 11.153, 6.892], [1.194, 2.12, 1.609], [2.044, 7.077, 12.966], [7.293, 1.545, 10.515], [2.571, 11.385, 4.049], [12.07, 5.192, 4.362], [3.191, 10.002, 2.036], [5.325, 3.254, 2.577], [3.461, 6.371, 7.478], [12.454, 1.416, 0.113], [10.17, 6.629, 5.251], [0.633, 8.108, 9.078], [8.795, 2.423, 8.774], [3.506, 4.054, 4.106], [7.023, 5.961, 10.607], [2.345, 11.967, 10.626]], "Sb": [[11.551, 8.513, 11.373], [9.325, 5.04, 9.224], [9.955, 10.937, 11.778], [1.233, 8.177, 2.023], [3.382, 11.981, 0.152], [1.447, 1.341, 12.47], [3.982, 13.737, 11.849], [6.347, 0.783, 13.95], [4.85, 0.596, 3.344], [0.846, 10.509, 12.358], [1.647, 6.046, 10.464], [0.906, 1.395, 5.44], [0.124, 1.394, 9.906], [7.994, 9.631, 8.995], [6.709, 4.264, 5.709], [2.533, 5.818, 0.842], [11.881, 0.883, 10.956], [11.573, 10.853, 14.216], [2.391, 9.129, 7.332], [6.646, 3.642, 12.041], [2.176, 14.039, 3.432], [0.715, 11.044, 5.985], [10.901, 0.892, 8.289], [8.38, 14.079, 12.148], [5.891, 11.689, 8.6], [9.8, 8.614, 1.459], [6.048, 13.713, 5.639], [14.261, 8.172, 13.955], [3.874, 9.08, 12.786], [5.813, 13.079, 1.453]], "Te": [[13.793, 7.965, 5.211], [8.218, 13.304, 3.883], [10.317, 13.074, 0.964], [12.472, 2.861, 7.062], [3.881, 3.845, 11.682], [7.932, 1.823, 6.408], [6.251, 11.928, 11.454], [14.073, 11.378, 2.207], [8.278, 7.264, 12.81], [4.67, 8.128, 10.287], [5.279, 6.373, 1.38], [10.819, 8.156, 8.701], [5.054, 0.665, 9.395], [12.049, 13.446, 5.504], [11.996, 6.417, 1.849], [6.827, 8.009, 7.015], [9.889, 3.563, 3.912], [9.227, 11.702, 7.372], [4.055, 6.484, 4.867], [12.784, 1.366, 2.732], [0.921, 3.931, 3.577], [8.278, 7.099, 3.412], [3.546, 2.247, 6.07], [10.223, 4.104, 12.724], [4.969, 11.038, 5.173], [10.779, 10.31, 3.546], [14.251, 3.414, 13.992], [3.758, 2.606, 0.558], [2.064, 13.402, 7.098], [8.338, 1.958, 1.22], [13.367, 5.062, 10.868], [7.036, 10.086, 1.037], [5.42, 4.493, 8.318], [1.232, 4.802, 7.199]]}}, "structure_relaxed_by_dft": {"cubic_cell_side_angstrom": 14.564, "positions_angstrom": {"Ge": [[14.308, 14.516, 13.876], [10.131, 5.295, 1.852], [6.494, 8.191, 14.15], [5.518, 9.025, 2.95], [13.286, 11.546, 9.075], [1.143, 13.29, 1.024], [8.443, 10.966, 4.964], [8.512, 6.064, 6.892], [12.195, 13.016, 3.05], [8.496, 4.674, 14.384], [10.195, 1.438, 13.523], [14.196, 6.779, 7.682], [0.557, 13.171, 9.19], [3.206, 3.303, 10.047], [13.995, 9.627, 10.409], [3.816, 10.635, 9.457], [11.943, 12.694, 10.782], [12.306, 5.518, 8.822], [11.686, 9.023, 5.881], [13.353, 12.52, 12.821], [11.949, 11.323, 7.018], [0.37, 2.841, 1.93], [2.417, 7.334, 13.025], [7.118, 1.616, 10.638], [2.57, 11.308, 4.038], [12.181, 4.946, 4.919], [3.348, 10.073, 1.991], [4.677, 2.887, 2.158], [3.641, 6.383, 7.513], [12.45, 1.374, 0.19], [10.46, 6.786, 5.514], [0.983, 8.201, 9.159], [8.539, 2.552, 8.771], [3.454, 3.786, 4.209], [6.71, 5.838, 10.482], [2.339, 12.257, 10.677]], "Sb": [[11.786, 8.54, 11.47], [9.092, 5.138, 9.347], [10.101, 10.968, 11.687], [1.482, 8.178, 1.972], [3.362, 12.048, 0.097], [1.148, 1.513, 12.178], [3.476, 14.272, 12.069], [6.409, 0.743, 14.098], [4.692, 0.379, 3.299], [0.785, 10.84, 12.369], [1.95, 6.152, 10.624], [0.984, 1.064, 5.707], [14.448, 1.149, 9.621], [7.875, 9.697, 9.111], [7.519, 4.446, 4.912], [2.836, 5.953, 0.71], [11.76, 0.801, 10.585], [11.582, 11.057, 14.203], [2.735, 9.294, 7.42], [6.762, 3.786, 12.239], [2.036, 13.916, 3.483], [0.765, 10.89, 6.042], [10.64, 1.108, 7.9], [8.272, 14.173, 12.148], [6.04, 11.997, 8.907], [10.241, 8.719, 1.398], [6.063, 13.767, 5.584], [0.183, 8.461, 13.993], [4.358, 9.222, 12.85], [5.781, 13.105, 1.386]], "Te": [[14.114, 8.084, 5.315], [8.343, 13.451, 3.967], [10.24, 13.187, 0.788], [12.545, 3.091, 6.993], [4.024, 3.686, 12.593], [7.337, 2.104, 6.458], [6.202, 12.126, 11.741], [14.139, 11.376, 1.953], [8.738, 7.368, 13.134], [5.095, 8.315, 10.31], [5.56, 6.399, 1.318], [10.896, 8.096, 8.855], [4.677, 0.876, 9.742], [12.672, 13.552, 5.832], [12.365, 6.806, 1.954], [6.91, 8.17, 6.888], [10.19, 3.486, 3.898], [9.381, 11.813, 7.536], [4.48, 6.112, 4.946], [12.957, 1.199, 2.831], [0.854, 4.21, 4.12], [8.753, 7.166, 3.411], [3.566, 2.107, 6.27], [10.426, 3.978, 12.599], [5.064, 11.096, 5.066], [10.893, 10.474, 3.722], [13.446, 3.835, 0.028], [2.568, 1.913, 0.816], [2.219, 13.378, 7.151], [8.501, 1.869, 1.091], [13.777, 5.532, 11.148], [7.241, 10.197, 1.111], [5.253, 4.446, 8.667], [1.39, 4.872, 7.318]]}}, "run_times": ["melt and quench on a learned NEP in LAMMPS, and an anneal on PET-MAD-S 1.6, 6 runs (100 atoms): 985 to 1,676 s each on 4 vCPUs (AMD EPYC).", "r²SCAN+rVV10 relaxation in VASP, 6 runs (100 atoms): 472 to 1,607 s each on 16 vCPUs (AMD EPYC, Intel Xeon).", "r²SCAN response to a field in VASP, with no result, 3 runs: 69 to 107 s each on 16 vCPUs (AMD EPYC, Intel Xeon).", "r²SCAN+rVV10 elastic constants in VASP, 6 runs (100 atoms): 773 to 1,196 s each on 16 vCPUs (AMD EPYC, Intel Xeon).", "HSE06 levels in VASP, 4 runs (100 atoms): 155 to 304 s each on 16 vCPUs (AMD EPYC).", "r²SCAN optical spectrum in VASP, 4 runs (100 atoms): 412 to 759 s each on 16 vCPUs (AMD EPYC, Intel Xeon).", "r²SCAN response to a field in VASP (100 atoms): 3,779 s on 16 vCPUs (AMD EPYC).", "r²SCAN+rVV10 force constants in VASP (100 atoms): 622 s on 16 vCPUs (AMD EPYC)."]}